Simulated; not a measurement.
{"formula": "WC", "space_group": "P-6m2", "property": "relaxed structure and ground state", "method": {"name": "r²SCANh", "program": "dft", "in_general": "The crystal is relaxed with density functional theory in a plane-wave PAW code, using r²SCANh, a hybrid of r²SCAN with a tenth of exact exchange, with spin. DFT starts from a learned potential's guess (PET-MAD or PET-OMat) where that lies near the starting structure, and from the starting structure too where the guess goes far. A few collinear magnetic orders are tried wherever a moment survives, and the relaxation keeps the starting symmetry unless such an order lowers it. All this is at 0 K, for perfectly ordered crystals, without zero-point energy, spin–orbit coupling, a Hubbard U or long-range dispersion forces. Here r²SCAN relaxes each crystal first and searches its magnetic orders. r²SCANh then relaxes it again on a coarser k-mesh, and its energy is corrected to the usual mesh by the change that r²SCAN shows between the two. That leaves an error of about 2 meV per atom in an insulator, and up to 20 in a metal. Where both functionals give a crystal no moments and a gap of over 0.15 eV, and r²SCAN shows that the coarser mesh displaces its structure, that is corrected in the same way."}, "notes": ["r²SCANh began from r²SCAN's result, and ran on a coarser k-mesh. Its energy is corrected to the usual mesh by the change that r²SCAN shows between the two, which in a metal leaves it uncertain by 5 to 20 meV per atom."], "structure": {"cell": {"a": 2.905, "c": 2.83}, "sites": [["W", "1a", 0, 0, 0], ["C", "1d", "1/3", "2/3", 0.5]], "relaxed_in": "r²SCANh", "starting_structure": "a measured one from the Crystallography Open Database", "before_relaxation": {"space_group": "P-6m2", "cell": {"a": 2.906, "c": 2.838}, "sites": [["W", "1a", 0, 0, 0], ["C", "1d", "1/3", "2/3", 0.5]]}}, "values": {"volume_Å3_per_atom": 10.34, "density_g_per_cm3": 15.73, "formation_energy_eV_per_atom": -0.177, "band_gap_eV": 0.0, "magnetic_order": "none"}, "measured": ["Measured at 300 K: a = 2.906 Å and c = 2.838 Å (Litasov et al., Journal of Applied Physics, 2010; COD 1501516). The relaxed volume is 0.3% smaller."], "notes_on_the_results": {"notes": ["Relaxed WC: space group P-6m2, 2 atoms in the primitive cell, 10.34 Å³ per atom, 15.73 g/cm³", "Neighbours: W has 6 C at 2.19 Å and 8 W (2 at 2.83 and 6 at 2.90 Å) [WC₆ trigonal prism]. C has 6 W at 2.19 Å.", "Formation energy: −0.177 eV per atom, from bcc W (space group Im-3m) and graphite (space group P6_3/mmc).", "Magnetism: no moments. No lower state with moments came from a search in r²SCAN, or from a start with high spins in r²SCANh.", "r²SCAN had relaxed the crystal to 10.42 Å³ per atom.", "Band gap (r²SCANh): none, so it is a metal."]}, "run_times": {"this_calculation": ["r²SCAN single point, 6 runs (2 atoms): from 2 s (15×15×15 k-mesh, light settings) to 16 s (23×23×23 k-mesh) on 4 vCPUs (Intel Xeon), summing to 43 s.", "r²SCAN relaxation, 2 runs (2 atoms): 22 s (23×23×23 k-mesh, 4 steps) and 23 s (5,202 k-points, 6 steps) on 4 vCPUs (Intel Xeon).", "r²SCANh single point, 3 runs (2 atoms, 14×14×14 k-mesh): from 42 s to 2.1 min (spin-polarised) on 16 vCPUs (Intel Xeon), summing to 4.0 min.", "r²SCANh relaxation (2 atoms, 14×14×14 k-mesh, 5 steps): 2.3 min on 16 vCPUs (Intel Xeon).", "Together these used 1.8 vCPU-hours."]}}